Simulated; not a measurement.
{"series": "The size of Mo on a site of Al in metals", "what_changes": "the host", "about": "These values are gathered from the members' own records, and the series may have further members that aren't given here. A pair of members is compared in the methods that have both. The methods disagree on it if two put it in opposite orders, each by more than any stated margin, and it's otherwise too close to tell if one is within that margin. Signs are counted likewise. A percentage is null where the mean size is within the margin. Agreement between methods doesn't show that they're right.", "quantities": [{"quantity": "the relaxation volume, in Å³", "methods_and_checks": ["Plane-wave PAW DFT, from supercells' stresses, with each method on its own lattice. On about 4×4×4 k-points the main method (PBEsol, or RPBE in Fe, Co and Ni) missed 63 measured volumes of solutes and vacancies in elemental metals by just over 25% of their mean size on average, with every clear sign right, which narrowly fails a mark that was set beforehand. It was worst in iron and for both vacancies that were checked, whose contractions came out about twice the measured ones. No compound was checked. The series' departures from straight lines depend on the k-mesh, and are unsure."], "members": [{"member": "B2 NiAl", "PBEsol": 4.2, "r²SCAN": 4.7, "RPBE": 4.4}, {"member": "B2 RuAl", "PBEsol": 2.8, "r²SCAN": 3.2, "RPBE": 2.8}, {"member": "L1₂ Al3Sc", "PBEsol": 2.1, "r²SCAN": 2.6, "RPBE": 2.4}, {"member": "θ-phase CuAl2", "PBEsol": -3.4, "r²SCAN": -2.3, "RPBE": -3.6}], "agreement": {"margin": 0.7, "all methods": {"on_each_member's_sign": {"agree": 4, "disagree": 0}, "on_each_pair's_order": {"agree": 5, "disagree": 0, "too_close_to_tell": 1}}, "r²SCAN against PBEsol": {"on_each_member's_sign": {"agree": 4, "disagree": 0}, "on_each_pair's_order": {"agree": 5, "disagree": 0, "too_close_to_tell": 1}, "mean_difference": 0.625, "mean_absolute_difference_as_percent_of_the_mean_size": 20.0, "mean_absolute_difference_in_changes_between_members_as_percent_of_their_mean_size": 8.9}, "RPBE against PBEsol": {"on_each_member's_sign": {"agree": 4, "disagree": 0}, "on_each_pair's_order": {"agree": 5, "disagree": 0, "too_close_to_tell": 1}, "mean_difference": 0.075, "mean_absolute_difference_as_percent_of_the_mean_size": 5.6, "mean_absolute_difference_in_changes_between_members_as_percent_of_their_mean_size": 7.2}}}]}